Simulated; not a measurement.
{"formula": "Cs2KInCl6", "space_group": "Fm-3m", "property": "relaxed structure and formation energy", "method": {"name": "r²SCAN+rVV10", "program": "dft"}, "notes": ["A learned potential took the relaxation's first steps, and DFT finished it. No distortion of lower symmetry was looked for, except any that an order of spins or orbitals brings, so the crystal may be unstable against one.", "The hull is built from a list of measured and predicted phases of these elements, in the same method. Most of those were relaxed by a learned potential and then loosely by DFT, which in a few left the potential's cell as it was.", "The formation energy is relative to bcc Cs, bcc K, fcc In and Cl₂ molecules.", "Our list of phases has no other structure of this formula, so none was compared.", "The relaxed crystal is itself among the listed phases, one from the Materials Project.", "The gap of a halide in r²SCAN+rVV10 is typically 25 to 35% too narrow, by our tests."], "values": {"formation_energy_eV_per_atom": -2.057, "energy_above_hull_meV_per_atom": 0, "cohesive_energy_eV_per_atom": 3.36, "band_gap_eV": 4.37, "gap_is_direct": true, "least_direct_gap_eV": 4.37, "density_g_per_cm3": 3.28, "volume_Å3_per_atom": 32.01, "magnetic_order": "none", "dimensions_of_bonding": 3, "is_polar": false, "nearest_neighbours_Å": {"In–Cl": 2.51, "K–Cl": 2.92, "Cs–Cl": 3.84}, "neighbours": {"Cs": "12 Cl at 3.84 Å [CsCl₁₂ cuboctahedron]", "K": "6 Cl at 2.92 Å [KCl₆ octahedron]", "In": "6 Cl at 2.51 Å [InCl₆ octahedron]", "Cl": "1 In at 2.51 Å, 1 K at 2.92 Å and 4 Cs at 3.84 Å"}, "lowest_mixture_of_other_formulas": [{"formula": "Cs3InCl6", "space_group": "Pbcm", "share_of_atoms": 0.667, "formation_energy_eV_per_atom": -2.076, "structure_is_by_analogy": true}, {"formula": "K3InCl6", "space_group": "P2_1/c", "share_of_atoms": 0.333, "formation_energy_eV_per_atom": -2.017, "structure_is_from": "the Materials Project"}], "energy_above_that_mixture_meV_per_atom": -1}, "structure": {"cell": {"a": 10.859}, "sites": [["Cs", "8c", 0.25, 0.25, 0.25], ["K", "4a", 0, 0, 0], ["In", "4b", 0.5, 0.5, 0.5], ["Cl", "24e", 0.2688, 0, 0]], "relaxed_in": "r²SCAN+rVV10", "before_relaxation": {"source": "a calculated one from the Materials Project", "space_group": "Fm-3m", "cell": {"a": 11.156}, "sites": [["Cs", "8c", 0.25, 0.25, 0.25], ["K", "4a", 0, 0, 0], ["In", "4b", 0.5, 0.5, 0.5], ["Cl", "24e", 0.2714, 0, 0]]}}, "notes_on_the_results": {"notes": ["No moments survive from a start with parallel spins.", "The band gap is direct, at Γ."], "on_the_method": {"known_error": "On compounds with a large volume per atom in our tests, it missed measured formation enthalpies by 0.06 eV per atom and volumes by 1.7% on average. Its competing phases and elements may have used any of our builds. Put on one zero, their energies agreed within 0.13 meV per atom in nine of ten, but about one magnetic run in fifty ended in another state."}}, "run_times": {"relaxation_and_ground_state": ["The learned potential PET-MAD, first guess at the structure, which DFT may not use (10 atoms): 12 s on 4 vCPUs (AMD EPYC).", "r²SCAN+rVV10 single point, 2 runs (10 atoms): 9 s (3×3×3 k-mesh, spin-polarised) and 9 s (5×5×5 k-mesh) on 4 vCPUs (Intel Xeon).", "r²SCAN+rVV10 relaxation (10 atoms, 3×3×3 k-mesh, 5 steps): 18 s on 4 vCPUs (Intel Xeon).", "r²SCAN+rVV10 single point with band energies, 2 runs (10 atoms, 3×3×3 k-mesh): 7 s (bands at 2 k-points) and 10 s (bands at 20 k-points) on 4 vCPUs (Intel Xeon).", "Together these used 4.3 vCPU-minutes."]}}